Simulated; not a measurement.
{"formula": "K2NaI3", "space_group": "Immm", "property": "band gap", "method": {"name": "HSE06, without phonons or spin–orbit coupling, but for the values that name the coupling", "program": "dft"}, "notes": ["The change that spin–orbit coupling makes to the gap is from HSE06 made self-consistent with it."], "structure": {"cell": {"a": 4.772, "b": 6.858, "c": 14.501}, "sites": [["K", "4i", 0, 0, 0.3295], ["Na", "2a", 0, 0, 0], ["I", "2d", 0.5, 0, 0.5], ["I", "4j", 0.5, 0, 0.1524]], "relaxed_in": "r²SCAN+rVV10", "starting_structure": "a calculated one from the Alexandria database"}, "values": {"band_gap_eV": 4.8, "gap_type": "direct", "valence_top_at": "Γ", "conduction_bottom_at": "Γ", "least_direct_gap_eV": 4.8, "band_gap_with_spin_orbit_eV": 4.46, "least_direct_gap_with_spin_orbit_eV": 4.46}, "ground_state": {"method": "r²SCAN+rVV10", "program": "dft", "energy_above_hull_meV_per_atom": 14, "band_gap_eV": 4.38, "band_gap_with_spin_orbit_eV": 4.08, "magnetic_order": "none"}, "notes_on_the_results": {"on_the_method": {"known_error": "In our tests on ten ionic halides to which it gave 4 to 6 eV, HSE06 was 1.1 to 2.6 eV narrower than the measured band gap."}}, "run_times": {"this_property": ["HSE06 single point with band energies (6 atoms, 32 k-points, bands at 3 k-points): 7 s on 16 vCPUs (AMD EPYC).", "HSE06 single point (6 atoms, 16 k-points): 6 s on 16 vCPUs (AMD EPYC).", "HSE06+SOC single point (6 atoms, 16 k-points): 32 s on 16 vCPUs (Intel Xeon).", "Together these used 12 vCPU-minutes."]}}